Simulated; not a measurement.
{"formula": "Sr2MnPdO6", "space_group": "R-3m", "property": "relaxed structure and formation energy", "method": {"name": "r²SCAN+U (U = 1.7 eV on Mn)", "program": "dft", "known_error": "On oxides and halides with a U in our tests, it missed measured formation enthalpies by 0.03 eV per atom and volumes by 1% on average. Its competing phases and elements may have used any of our builds. Put on one zero, their energies agreed within 0.13 meV per atom in nine of ten, but about one magnetic run in fifty ended in another state."}, "notes": ["A learned potential took the relaxation's first steps, and DFT finished it. No distortion of lower symmetry was looked for, except any that an order of spins or orbitals brings, so the crystal may be unstable against one.", "The hull is built from a list of measured and predicted phases of these elements, in the same method. Most of those were relaxed by a learned potential and then loosely by DFT, which in a few left the potential's cell as it was.", "The energies of the metals with a U, and of O₂, F₂ and Cl₂, each have a shift that is fitted to measured formation enthalpies.", "A label such as Sr1 counts that element's sites, in the structure's order.", "Our list of phases has no other structure of this formula, so none was compared.", "Its gap is called direct or indirect in the zone of the magnetic cell, which is twice as large as the crystal's primitive cell and folds its bands.", "In our tests on oxides, the gap in r²SCAN with a U missed measured ones by 0.5 eV on average, and was about as often too wide as too narrow.", "r²SCAN+U can choose the wrong magnetic order, or give one to a crystal that really has none."], "values": {"formation_energy_eV_per_atom": -2.075, "energy_above_hull_meV_per_atom": 58, "band_gap_eV": 0.82, "gap_is_direct": false, "least_direct_gap_eV": 0.86, "density_g_per_cm3": 5.8, "volume_Å3_per_atom": 12.39, "magnetic_order": "antiferromagnetic", "kind_of_order_is_decided_in_this_method": true, "net_moment_μB_per_formula_unit": 0.0, "dimensions_of_bonding": 3, "is_polar": false, "nearest_neighbours_Å": {"Mn–O": 1.88, "Pd–O": 1.98, "Sr–O": 2.71}, "neighbours": {"Sr1 and Sr2": "12 O at 2.71 to 3.05 Å", "Mn1 and Mn2": "6 O at 1.88 to 1.91 Å [MnO₆ octahedron, angles 85 to 95°]", "Pd": "6 O at 1.98 Å [PdO₆ octahedron, angles 81 to 93°]", "O1 and O2": "1 Mn at 1.88 to 1.91 Å, 1 Pd at 1.98 Å (Mn–O–Pd 80 to 177°) and 4 Sr at 2.71 to 3.05 Å"}, "shortest_distances_of_other_pairs_Å": {"Mn–Pd": 2.51, "Sr–Pd": 3.35, "Sr–Mn": 3.37, "Sr–Sr": 3.87}, "lowest_mixture_of_other_formulas": [{"formula": "SrMnO3", "space_group": "C222_1", "share_of_atoms": 0.5, "formation_energy_eV_per_atom": -2.551, "structure_is_from": "the Materials Project"}, {"formula": "Sr2Pd3O8", "space_group": "C2/m", "share_of_atoms": 0.3, "formation_energy_eV_per_atom": -1.48, "structure_is_from": "Alexandria"}, {"formula": "Sr7Pd4O15", "space_group": "Pc", "share_of_atoms": 0.2, "formation_energy_eV_per_atom": -2.07, "structure_is_by_analogy": true}], "energy_above_that_mixture_meV_per_atom": 58}, "structure": {"cell": {"a": 5.517, "c": 28.199}, "sites": [["Sr", "6c", 0, 0, 0.1193], ["Sr", "6c", 0, 0, 0.2922], ["Mn", "3a", 0, 0, 0], ["Mn", "3b", 0, 0, 0.5], ["Pd", "6c", 0, 0, 0.411], ["O", "18h", 0.1588, 0.8412, 0.0395], ["O", "18h", 0.1554, 0.8446, 0.4576]], "relaxed_in": "r²SCAN+U (U = 1.7 eV on Mn)", "before_relaxation": {"source": "a calculated one from the Alexandria database", "space_group": "R-3m", "cell": {"a": 5.624, "c": 28.518}, "sites": [["Sr", "6c", 0, 0, 0.1196], ["Sr", "6c", 0, 0, 0.2879], ["Mn", "3a", 0, 0, 0], ["Mn", "3b", 0, 0, 0.5], ["Pd", "6c", 0, 0, 0.41], ["O", "18h", 0.1554, 0.8446, 0.0415], ["O", "18h", 0.1554, 0.8446, 0.4574]]}}, "notes_on_the_results": {"notes": ["Through its 12 O, Sr1 shares faces with 7 Sr, 4 Mn and 3 Pd, and corners with 9 Sr and 3 Pd. Through its 12 O, Sr2 shares faces with 7 Sr, 3 Mn and 4 Pd, and corners with 9 Sr and 3 Mn. Through its 6 O, Mn1 shares faces with 8 Sr, and corners with 6 Pd. Through its 6 O, Mn2 shares faces with 6 Sr and 2 Pd, and corners with 6 Sr. Through its 6 O, Pd shares faces with 7 Sr and 1 Mn, and corners with 3 Sr and 3 Mn.", "The formation energy is relative to fcc Sr (ferromagnetic in r²SCAN, unlike the real metal; the moments lower that metal by about 8 meV per Sr atom), Mn's fitted energy, fcc Pd (ferromagnetic in r²SCAN, unlike the real metal; the moments lower that metal by about 10 meV per Pd atom) and O₂'s fitted energy.", "Occupations of the d shells' natural orbitals, out of 1 for each spin, with U = 1.7 eV on Mn: Mn1, majority 0.99 × 3, 0.45 × 2 and minority 0.30 × 2, 0.17 × 3; Mn2, majority 1.00, 0.99 × 2, 0.49 × 2 and minority 0.33 × 2, 0.14 × 3."]}, "run_times": {"relaxation_and_ground_state": ["The learned potential PET-OMat, first guess at the structure, which DFT may not use (20 atoms): 9 s on 4 vCPUs (AMD EPYC).", "r²SCAN+U single point, 6 runs (20 atoms): from 13 s (81 k-points, light settings) to 19 s (98 k-points, spin-polarised, light settings) on 4 vCPUs (AMD EPYC), summing to 99 s.", "r²SCAN+U single point, 10 runs (spin-polarised): from 8 s (20 atoms, 128 k-points, light settings) to 57 s (80 atoms, 32 k-points, light settings) on 16 vCPUs (AMD EPYC), summing to 4.2 min.", "r²SCAN+U relaxation (20 atoms, 81 k-points, spin-polarised, 7 steps): 18 s on 16 vCPUs (AMD EPYC).", "r²SCAN+U single point with band energies, 2 runs (40 atoms, 100 k-points, spin-polarised): 64 s (bands at 38 k-points) and 2.0 min (bands at 109 k-points) on 16 vCPUs (AMD EPYC).", "Together these used 2.1 vCPU-hours."]}}